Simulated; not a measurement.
{"formula": "Sc3Zr5", "space_group": "Cmmm", "property": "orbital make-up of the electronic states", "method": {"name": "r²SCAN, with Löwdin's projections of the states", "program": "our DFT code", "known_error": "In our tests on 61 crystals, our DFT code and VASP agreed within 0.05 eV on a centre and 1 point on a share nine times in ten, but another choice of orbitals often changes a share by 10 to 60% of itself, and typically moves a centre by 0.1 eV, or by 0.3 for an early metal's d and 0.7 for a metal's p."}, "notes": ["Our DFT code projects the states on free atoms' orbitals, made orthogonal by Löwdin's method, and our own script averages over energy, so counts and shares are approximate.", "A shell's centre is the mean energy of the middle 80% of its filled states, over all its element's atoms, and its marks are the means around their 10% and 90% points. Its count includes its share of the bonds, so a formally empty shell has one too.", "Energies are from the Fermi level, and states are counted down to −17 eV. A shell may have gaps between its marks, so its centre is a mean and needn't be a level. Weight in a distant band can pull a mark far out, and the centre too.", "Densities of states are of both spins, and are converged to about 5%, except beside narrow peaks and in dips. Those at the Fermi level are averaged over about 0.1 eV, so beside a steep edge they take in its tail.", "The rest of the states lies in shells that aren't named, such as most elements' outer s, or in no orbital, as between the atoms. Most metals' empty p shells aren't projected on, so their neighbours' counts and shares take in part of that weight.", "The d shell of Sc is wide enough to take in part of the neighbours' states, so its weight in the filled states and at the Fermi level can be too high."], "values": {"filled_shells": {"Sc 3d": {"electrons_per_atom": 1.8, "centre_eV": -1.13, "lower_mark_eV": -2.3, "upper_mark_eV": -0.2}, "Zr 4d": {"electrons_per_atom": 3.2, "centre_eV": -1.23, "lower_mark_eV": -2.4, "upper_mark_eV": -0.3}}, "states_at_the_fermi_level_per_eV_per_atom": 1.47, "mean_states_per_eV_per_atom_in_ranges_from_the_fermi_level": {"−1.5 to 0 eV": 1.28, "−0.3 to 0 eV": 1.22, "0 to 0.3 eV": 1.47, "0 to 1.5 eV": 1.39}, "shares_at_the_fermi_level_percent": {"Zr 4d": 59, "Sc 3d": 24, "the rest": 17}, "states_at_the_fermi_level_per_eV_per_atom_of_its_element": {"Sc 3d": 0.94, "Zr 4d": 1.39}}, "structure": {"cell": {"a": 9.043, "b": 9.225, "c": 4.53}, "sites": [["Sc", "2a", 0, 0, 0], ["Sc", "4h", 0.2507, 0, 0.5], ["Zr", "2b", 0.5, 0, 0], ["Zr", "4e", 0.25, 0.25, 0], ["Zr", "4j", 0, 0.2584, 0.5]], "relaxed_in": "r²SCAN", "starting_structure": "a calculated one from the Alexandria database"}, "ground_state": {"method": "r²SCAN", "program": "our DFT code", "energy_above_hull_meV_per_atom": 75, "magnetic_order": "none"}, "notes_on_the_results": {"notes": ["Within 1.5 eV of the Fermi level the density of states, per eV and atom and averaged over about 0.1 eV, is highest (1.53) at +0.95 eV. Within 1.5 eV of the Fermi level it is lowest (1.09) at the lower end of that range.", "The remaining notes are on the crystal's structure and ground state.", "Another structure of this formula, one from Alexandria in space group Pmm2, lies 54 meV per atom below the crystal."]}, "run_times": {"this_property": ["Our DFT code, r²SCAN single point with density of states (8 atoms, 288 k-points, 1,500-point k-mesh for the density of states): 11 s on 16 vCPUs (AMD EPYC)."]}}